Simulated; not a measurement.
{"series": "Al(CH2CHCH2)Cl2* → Al(CH2CHCH2)Cl* + Cl*, on the clean faces of conductors", "what_changes": "the face", "about": "These values are gathered from the members' own records, and the series may have further members that aren't given here. A pair of members is compared in the methods that have both. The methods disagree on it if two put it in opposite orders, each by more than any stated margin, and it's otherwise too close to tell if one is within that margin. Signs are counted likewise. A percentage is null where the mean size is within the margin. Agreement between methods doesn't show that they're right.", "quantities": [{"quantity": "the reaction's energy, in eV", "methods_and_checks": ["Plane-wave PAW DFT. rev-vdW-DF2 made the structures and vibrations, from starts that learned potentials proposed, and r²SCAN+rVV10, optB88-vdW and RPBE are single points on those structures. optB88-vdW is close kin to rev-vdW-DF2, so their agreement shows little, and RPBE has no dispersion, so it binds large fragments too weakly. A star marks what is adsorbed. Each fragment is alone in its cell on a clean face, where a film that grows is crowded and rough. Energies are electronic, with no zero-point energy unless they say so. Against 9 binding energies of H, O and small molecules on Ru, Rh and Ir, derived from measurements, the mean absolute error was 0.33 eV (29% of the mean size) in rev-vdW-DF2, 0.49 (43%) in r²SCAN+rVV10, 0.33 (29%) in optB88-vdW and 0.29 (25%) in RPBE. In rev-vdW-DF2, all of them were too strong. RPBE's error is mostly that of NH₃ and two alkanes, which it binds too weakly or not at all. In rev-vdW-DF2, 7 differences between them of over 0.2 eV (0.61 on average) were 25% off, and 100% had the right sign. So rev-vdW-DF2 missed our pass mark (0.2 eV and 25%, with differences under 50% off and 85% right in sign). Trends between faces are barely tested. No measured case had a halogen, a precursor or a large ligand, or was on Mo or a compound. In all 26 whole reactions that were checked against tabulated enthalpies (of metal halides, carbonyls and RuO₄), all four methods put the way from the gaseous precursor to the film too far uphill, by a mean 1.6 to 1.9 eV a molecule (47% to 57% of the mean size). Their spread doesn't show this error, and how it's shared among the steps is unknown."], "members": [{"member": "CoAl(110)", "rev-vdW-DF2": -0.19, "r²SCAN+rVV10": -0.38, "optB88-vdW": -0.1, "RPBE": -0.08}, {"member": "IrAl(110)", "rev-vdW-DF2": 0.07, "r²SCAN+rVV10": 0.06, "optB88-vdW": 0.11, "RPBE": 0.06}, {"member": "NiAl(100)", "rev-vdW-DF2": -0.16, "r²SCAN+rVV10": -0.13, "optB88-vdW": -0.14, "RPBE": -0.32}, {"member": "NiAl(110)", "rev-vdW-DF2": 0.33, "r²SCAN+rVV10": 0.24, "optB88-vdW": 0.4, "RPBE": 0.36}, {"member": "Ni₂Al₃(10-11)", "rev-vdW-DF2": -0.4, "r²SCAN+rVV10": -0.48, "optB88-vdW": -0.37, "RPBE": -0.51}, {"member": "RhAl(110)", "rev-vdW-DF2": -0.07, "r²SCAN+rVV10": -0.08, "optB88-vdW": -0.06, "RPBE": -0.11}], "agreement": {"margin": 0.05, "all methods but RPBE": {"on_each_member's_sign": {"agree": 6, "disagree": 0}, "on_each_pair's_order": {"agree": 12, "disagree": 0, "too_close_to_tell": 3}}, "all methods": {"on_each_member's_sign": {"agree": 6, "disagree": 0}, "on_each_pair's_order": {"agree": 12, "disagree": 1, "too_close_to_tell": 2}}, "r²SCAN+rVV10 against rev-vdW-DF2": {"on_each_member's_sign": {"agree": 6, "disagree": 0}, "on_each_pair's_order": {"agree": 13, "disagree": 0, "too_close_to_tell": 2}, "mean_difference": -0.0583, "mean_absolute_difference_as_percent_of_the_mean_size": 33.6, "mean_absolute_difference_in_changes_between_members_as_percent_of_their_mean_size": 31.2}, "optB88-vdW against rev-vdW-DF2": {"on_each_member's_sign": {"agree": 6, "disagree": 0}, "on_each_pair's_order": {"agree": 13, "disagree": 0, "too_close_to_tell": 2}, "mean_difference": 0.0433, "mean_absolute_difference_as_percent_of_the_mean_size": 21.3, "mean_absolute_difference_in_changes_between_members_as_percent_of_their_mean_size": 12.4}, "RPBE against rev-vdW-DF2": {"on_each_member's_sign": {"agree": 6, "disagree": 0}, "on_each_pair's_order": {"agree": 13, "disagree": 0, "too_close_to_tell": 2}, "mean_difference": -0.03, "mean_absolute_difference_as_percent_of_the_mean_size": 37.7, "mean_absolute_difference_in_changes_between_members_as_percent_of_their_mean_size": 39.8}}}, {"quantity": "the barrier, as the rise from the reactants to the highest of them, the top and the products, in eV", "methods_and_checks": ["Plane-wave PAW DFT. rev-vdW-DF2 made the structures and vibrations, from starts that learned potentials proposed, and r²SCAN+rVV10, optB88-vdW and RPBE are single points on those structures. optB88-vdW is close kin to rev-vdW-DF2, so their agreement shows little, and RPBE has no dispersion, so it binds large fragments too weakly. A star marks what is adsorbed. Each fragment is alone in its cell on a clean face, where a film that grows is crowded and rough. Energies are electronic, with no zero-point energy unless they say so. Against 15 barriers of small molecules on Ru, Rh, Ir and NiAl, derived from measurements (three are those of functionals that match molecular beams, one of them RPBE), the mean absolute error was 0.41 eV (46% of the mean size) in rev-vdW-DF2, 0.50 (55%) in r²SCAN+rVV10, 0.35 (39%) in optB88-vdW and 0.16 (18%) in RPBE. On average rev-vdW-DF2 put the 7 from the gas 0.56 eV (77%) too low, the 5 splittings on the surface 0.29 eV (31%) too low and the 3 recombinations 0.28 eV (22%) too high. In rev-vdW-DF2, 29 differences between them of over 0.2 eV (0.87 on average) were 58% off, and 86% had the right sign. So rev-vdW-DF2 missed our pass mark (0.2 eV and 25%, with differences under 50% off and 85% right in sign). RPBE met it. Trends between faces are barely tested. No measured case had a halogen, a precursor or a large ligand, or was on Mo or a silicide. In all 26 whole reactions that were checked against tabulated enthalpies (of metal halides, carbonyls and RuO₄), all four methods put the way from the gaseous precursor to the film too far uphill, by a mean 1.6 to 1.9 eV a molecule (47% to 57% of the mean size). Their spread doesn't show this error, and how it's shared among the steps is unknown."], "members": [{"member": "CoAl(110)", "rev-vdW-DF2": 0.13, "r²SCAN+rVV10": 0.01, "optB88-vdW": 0.16, "RPBE": 0.19}, {"member": "IrAl(110)", "rev-vdW-DF2": 0.24, "r²SCAN+rVV10": 0.28, "optB88-vdW": 0.23, "RPBE": 0.23}, {"member": "NiAl(100)", "rev-vdW-DF2": 0.06, "r²SCAN+rVV10": 0.21, "optB88-vdW": 0.01, "RPBE": 0.08}, {"member": "NiAl(110)", "rev-vdW-DF2": 0.36, "r²SCAN+rVV10": 0.38, "optB88-vdW": 0.4, "RPBE": 0.36}, {"member": "Ni₂Al₃(10-11)", "rev-vdW-DF2": 0.07, "r²SCAN+rVV10": 0.09, "optB88-vdW": 0.06, "RPBE": 0.08}, {"member": "RhAl(110)", "rev-vdW-DF2": 0.16, "r²SCAN+rVV10": 0.2, "optB88-vdW": 0.13, "RPBE": 0.13}], "agreement": {"margin": 0.05, "all methods but RPBE": {"on_each_member's_sign": {"agree": 4, "disagree": 0, "too_close_to_tell": 2}, "on_each_pair's_order": {"agree": 10, "disagree": 2, "too_close_to_tell": 3}}, "all methods": {"on_each_member's_sign": {"agree": 4, "disagree": 0, "too_close_to_tell": 2}, "on_each_pair's_order": {"agree": 8, "disagree": 3, "too_close_to_tell": 4}}, "r²SCAN+rVV10 against rev-vdW-DF2": {"on_each_member's_sign": {"agree": 5, "disagree": 0, "too_close_to_tell": 1}, "on_each_pair's_order": {"agree": 10, "disagree": 2, "too_close_to_tell": 3}, "mean_difference": 0.025, "mean_absolute_difference_as_percent_of_the_mean_size": 38.2, "mean_absolute_difference_in_changes_between_members_as_percent_of_their_mean_size": 70.1}, "optB88-vdW against rev-vdW-DF2": {"on_each_member's_sign": {"agree": 5, "disagree": 0, "too_close_to_tell": 1}, "on_each_pair's_order": {"agree": 13, "disagree": 0, "too_close_to_tell": 2}, "mean_difference": -0.005, "mean_absolute_difference_as_percent_of_the_mean_size": 16.7, "mean_absolute_difference_in_changes_between_members_as_percent_of_their_mean_size": 30.9}, "RPBE against rev-vdW-DF2": {"on_each_member's_sign": {"agree": 6, "disagree": 0}, "on_each_pair's_order": {"agree": 10, "disagree": 0, "too_close_to_tell": 5}, "mean_difference": 0.00833, "mean_absolute_difference_as_percent_of_the_mean_size": 12.7, "mean_absolute_difference_in_changes_between_members_as_percent_of_their_mean_size": 27.0}}}]}